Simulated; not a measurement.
{"formula": "Sr3MgSn3", "space_group": "C2/m", "property": "Mössbauer parameters", "of": {"nucleus": "119Sn"}, "method": {"name": "r²SCAN", "program": "dft", "known_error": "In our tests its isomer shifts missed 27 measured ones by 0.12 mm/s on average, and its splittings were typically a quarter off, and too large for tin(II)."}, "notes": ["The parameters are for atoms at rest. Velocities are for the γ ray of 23.87 keV. The splitting has the sign of eQVzz, for the excited level's tabulated quadrupole moment Q of −132 mb (Stone, IAEA, INDC(NDS)-0833, 2021). A site's number counts its element's sites in the structure's order.", "The isomer shift is against CaSnO₃ or SnO₂, from the density at the nucleus by a straight line that is fitted to the measured shifts of 27 sites. How well it ranks similar crystals hasn't been tested.", "Spin–orbit coupling is left out, which can move the gradients at and beside Sn. In our tests it moved some heavy elements' by next to nothing, and Bi's in Bi₂Se₃ by over half."], "structure": {"cell": {"a": 12.215, "b": 5.042, "c": 15.927, "beta": 110.79}, "sites": [["Sr", "4i", 0.0231, 0, 0.3785], ["Sr", "4i", 0.0967, 0, 0.9215], ["Sr", "4i", 0.2406, 0, 0.2241], ["Mg", "4i", 0.2615, 0, 0.5922], ["Sn", "4i", 0.3718, 0, 0.4524], ["Sn", "4i", 0.3859, 0, 0.9241], ["Sn", "4i", 0.4613, 0, 0.766]], "relaxed_in": "r²SCAN", "starting_structure": "a calculated one from the Alexandria database"}, "values": {"sites": {"Sn1": {"isomer_shift_mm_per_s": 1.88, "quadrupole_splitting_mm_per_s": -1.6, "Vzz_1e21_V_per_m2": 19.0, "asymmetry": 0.3, "Vzz_axis": "towards a neighbouring Sn"}, "Sn2": {"isomer_shift_mm_per_s": 1.97, "quadrupole_splitting_mm_per_s": 1.72, "Vzz_1e21_V_per_m2": -19.8, "asymmetry": 0.54, "Vzz_axis": "along b"}, "Sn3": {"isomer_shift_mm_per_s": 1.93, "quadrupole_splitting_mm_per_s": -1.51, "Vzz_1e21_V_per_m2": 17.1, "asymmetry": 0.61, "Vzz_axis": "towards a neighbouring Sn"}}, "mean_isomer_shift_mm_per_s": 1.93}, "ground_state": {"method": "r²SCAN", "program": "dft", "energy_above_hull_meV_per_atom": 26, "magnetic_order": "none"}, "notes_on_the_results": {"notes": ["By Löwdin's projections, Sn1's valence shell holds 1.44 s and 3.53 p electrons, of which the p orbital along the axis of Vzz holds 0.94 electrons, and the two across it 1.30 each on average; Sn2's valence shell holds 1.34 s and 3.01 p electrons, of which the p orbital along the axis of Vzz holds 1.21 electrons, and the two across it 0.90 each on average; Sn3's valence shell holds 1.38 s and 3.29 p electrons, of which the p orbital along the axis of Vzz holds 0.87 electrons, and the two across it 1.21 each on average. These counts move charge from anions to cations, so they compare only between sites with like neighbours, and to about 0.03 electron. In our tests such counts followed large changes of a gradient, but not always those of about 10%. In a few test crystals an s electron was worth about +3.6 mm/s of shift, and a p electron −0.4."]}, "run_times": {"this_property": ["r²SCAN single point with electric field gradients, 2 runs (14 atoms): 15 s (225 k-points) and 27 s (432 k-points) on 16 vCPUs (AMD EPYC).", "r²SCAN single point (14 atoms, 225 k-points): 28 s on 16 vCPUs (AMD EPYC).", "Together these used 19 vCPU-minutes."]}}